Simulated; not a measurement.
{"formula": "WO3", "space_group": "Im-3", "property": "refractive index and optical absorption", "method": {"name": "r²SCAN by independent particles, moved to HSE06's gap, without excitons, local fields, phonons or spin–orbit coupling", "program": "dft", "known_error": "In our tests on 54 crystals with direct gaps over 1.2 eV, it missed the refractive index measured below the gap by 3% on average, while Abbe numbers were about a quarter too high, and absorption near the edge was often only half the measured."}, "notes": ["If p, d or f levels of W form a band edge, spin–orbit coupling mixes them, which can brighten a weak or forbidden transition, though not one that parity forbids.", "The onsets share the error of HSE06's gap. In our tests on 25 oxides of early transition metals to which it gave 2 to 4 eV, HSE06 missed the measured gap, mostly an edge of absorption, by 0.4 eV on average, and was usually too wide.", "Coordinates of k are in the reciprocal axes of the conventional cell.", "The remaining notes are on the crystal's structure and ground state.", "The gap in r²SCAN is typically 20 to 30% too narrow, by our tests.", "With spin–orbit coupling a gap in r²SCAN is usually too narrow, so it needn't be nearer the real one than the gap without."], "caution": "Some of these results are doubtful; see the notes after them.", "structure": {"cell": {"a": 7.476}, "sites": [["W", "8c", 0.25, 0.25, 0.25], ["O", "24g", 0, 0.2159, 0.2802]], "relaxed_in": "r²SCAN", "starting_structure": "a calculated one from the Materials Project"}, "values": {"refractive_index_at_long_wavelengths": 2.62, "electronic_permittivity": 6.89, "refractive_index_at_589_nm": 2.94, "abbe_number": null, "onset_of_direct_absorption_at_1_per_μm_eV": 2.84, "onset_above_band_gap_eV": 0.76, "onset_of_direct_absorption_at_10_per_μm_eV": 2.9, "direct_absorption_at_589_nm_per_μm": 0.0065, "efficiency_of_an_ideal_solar_cell_0.5_μm_thick_by_direct_absorption_percent": 7.3}, "measured": ["Measured on WO3 (P21/c): electronic permittivity 5 (300 K).", "Measured on WO3 (P21/c): refractive index 2.5 (single crystal, 298 K, mean of principal indices, modified Chaulnes method).", "Measured on WO3 (P21/c): refractive index 2.3."], "ground_state": {"method": "r²SCAN", "program": "dft", "energy_above_hull_meV_per_atom": 41, "magnetic_order": "none"}, "notes_on_the_results": {"notes": ["Every transition is moved up by 0.79 eV, which makes the least direct gap 2.08 eV, as in HSE06. That is also its band gap.", "The transition across r²SCAN's least direct gap, at a point near k = (0.15, 0, 0), is forbidden or nearly so: its Kane energy 2|p|²/m is under 0.01 eV. The first transition at that point whose mean Kane energy is 1 eV or more lies 0.82 eV higher.", "Direct absorption that is under 1 per μm, but can still matter in a thick piece, begins at the least direct gap of 2.08 eV.", "Up to 9 eV, the mean ε₂, smoothed, has peaks of 9.5 at 3.2 eV and 8.6 at 6.0 eV.", "Light of 589 nm lies above the direct gap, so the index there is the real part of a complex one, which we haven't tested and which can change fast with the wavelength. The index rises by 0.3836 from 656 to 486 nm, for an Abbe number of 5.1, which doesn't count, since the crystal absorbs at or near those wavelengths.", "Sunlight (AM1.5G) offers 13.0 mA/cm² above the band gap of 2.07 eV, of which a film 500 nm thick on a mirror, with no reflection at its front, absorbs 4.5. With only the radiative loss of a perfect absorber with that gap, a film's efficiency would be 7.3%.", "Spin–orbit coupling, which is left out, narrows the least direct gap by 0.18 eV, and may move the onsets by as much. The absorption at 589 nm could then be much stronger.", "The remaining notes are on the crystal's structure and ground state.", "The crystal lies 41 meV per atom above another structure of this formula, a measured one (COD 2106293) in space group P-1."]}, "run_times": {"this_property": ["HSE06 single point with band energies (16 atoms, 5×5×5 k-mesh, bands at 4 k-points): 28 s on 16 vCPUs (AMD EPYC).", "r²SCAN single point with independent-particle optics, 2 runs (16 atoms, 5×5×5 k-mesh): 9 s (1 k-point for the optics, 41 empty bands) and 57 s (67 empty bands) on 4 vCPUs (AMD EPYC).", "Together these used 12 vCPU-minutes."]}}